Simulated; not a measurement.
{"formula": "Bi2MgF12", "space_group": "P-1", "property": "relaxed structure and formation energy", "method": {"name": "r²SCAN+rVV10", "program": "dft", "known_error": "On layered crystals in our tests, it missed measured formation enthalpies by 0.08 eV per atom and volumes by 1.9% on average; but in 131 F-rich crystals, r²SCAN+rVV10, mostly without a U, made every volume smaller than the measured one, by 6% on average. Its competing phases and elements may have used any of our builds. Put on one zero, their energies agreed within 0.13 meV per atom in nine of ten, but about one magnetic run in fifty ended in another state."}, "notes": ["A learned potential took the relaxation's first steps, and DFT finished it. No distortion of lower symmetry was looked for, except any that an order of spins or orbitals brings, so the crystal may be unstable against one.", "The values with spin–orbit coupling rest on a further run, with no atom moved. All the others leave it out. In our tests on four compounds of Pb, formation energies lay 0.12 eV per atom below measured enthalpies on average without the coupling, and 0.03 below with it.", "The hull is built from a list of measured and predicted phases of these elements, in the same method. Most of those were relaxed by a learned potential and then loosely by DFT, which in a few left the potential's cell as it was.", "Without spin–orbit coupling, which lowers free atoms of Tl, Pb, Bi and Po, the cohesive energy is too high.", "A label such as F1 counts that element's sites, in the structure's order.", "The formation energy is relative to rhombohedral Bi, hcp Mg and F₂ molecules.", "The gap of a halide in r²SCAN+rVV10 is typically 25 to 35% too narrow, by our tests."], "caution": "Some of these results are doubtful; see the notes after them.", "structure": {"cell": {"a": 4.993, "b": 5.431, "c": 8.578, "alpha": 74.06, "beta": 89.55, "gamma": 63.44}, "sites": [["Bi", "2i", 0.2657, 0.5171, 0.7271], ["Mg", "1a", 0, 0, 0], ["F", "2i", -0.0012, 0.7433, 0.8737], ["F", "2i", 0.0507, 0.2481, 0.4617], ["F", "2i", 0.0633, 0.2571, 0.8044], ["F", "2i", 0.4433, 0.7539, 0.0599], ["F", "2i", 0.4455, 0.7507, 0.3805], ["F", "2i", 0.4688, 0.759, 0.7126]], "relaxed_in": "r²SCAN+rVV10", "before_relaxation": {"source": "a guess, made by putting other elements into another crystal's structure, and relaxing or resizing it with learned potentials", "space_group": "P-1", "cell": {"a": 5.102, "b": 5.451, "c": 8.947, "alpha": 73.89, "beta": 89.07, "gamma": 62.83}, "sites": [["Bi", "2i", 0.2668, 0.5183, 0.7338], ["Mg", "1a", 0, 0, 0], ["F", "2i", 0.0053, 0.745, 0.877], ["F", "2i", 0.0474, 0.2554, 0.4464], ["F", "2i", 0.0699, 0.2578, 0.8145], ["F", "2i", 0.4388, 0.7494, 0.0621], ["F", "2i", 0.4457, 0.7479, 0.371], ["F", "2i", 0.452, 0.773, 0.7116]]}}, "values": {"formation_energy_eV_per_atom": -2.395, "energy_above_hull_meV_per_atom": 0, "cohesive_energy_eV_per_atom": 3.56, "band_gap_eV": 3.15, "gap_is_direct": true, "least_direct_gap_eV": 3.15, "density_g_per_cm3": 5.61, "volume_Å3_per_atom": 13.22, "magnetic_order": "none", "formation_energy_with_spin_orbit_eV_per_atom": -2.326, "band_gap_with_spin_orbit_eV": 3.19, "least_direct_gap_with_spin_orbit_eV": 3.19, "dimensions_of_bonding": 2, "is_polar": false, "nearest_neighbours_Å": {"Bi–F": 1.96, "Mg–F": 1.99}, "neighbours": {"Bi": "6 F at 1.96 to 2.07 Å [BiF₆ octahedron, angles 82 to 101°]", "Mg": "6 F at 1.99 Å [MgF₆ octahedron]", "F1, F3 and F4": "1 Mg at 1.99 Å and 1 Bi at 2.05 to 2.07 Å", "F2, F5 and F6": "1 Bi at 1.96 to 1.97 Å"}, "shortest_distances_of_other_pairs_Å": {"Bi–Mg": 3.76}, "lowest_mixture_of_other_formulas": [{"formula": "BiMgF7", "space_group": "Imma", "share_of_atoms": 0.6, "formation_energy_eV_per_atom": -2.61, "structure_is_from": "our own calculations"}, {"formula": "BiF5", "space_group": "I4/m", "share_of_atoms": 0.4, "formation_energy_eV_per_atom": -1.98, "structure_is_from": "the Materials Project"}], "energy_above_that_mixture_meV_per_atom": -36}, "notes_on_the_results": {"notes": ["Through its 6 F, Bi shares corners with 3 Mg. Through its 6 F, Mg shares corners with 6 Bi.", "The strongest bonds, judged by their lengths, form layers, and the shortest contact between those is F–F at 2.75 Å.", "Learned potentials relaxed some other structures of this formula and put them higher, and DFT didn't calculate them, so one may still be lower.", "No moments survive from a start with parallel spins.", "The band gap is direct, at Γ."]}, "run_times": {"relaxation_and_ground_state": ["The learned potential PET-MAD, first guess at the structure, which DFT may not use (15 atoms): 12 s on 4 vCPUs (AMD EPYC).", "r²SCAN+rVV10 single point (15 atoms, 48 k-points, spin-polarised): 6 s on 16 vCPUs (AMD EPYC).", "r²SCAN+rVV10 single point (15 atoms, 32 k-points): 11 s on 4 vCPUs (AMD EPYC).", "r²SCAN+rVV10 relaxation, 2 runs (15 atoms): 12 s (48 k-points, 8 steps) and 14 s (224 k-points, 2 steps) on 16 vCPUs (AMD EPYC).", "r²SCAN+rVV10 single point with band energies (15 atoms, 60 k-points, bands at 192 k-points): 11 s on 16 vCPUs (AMD EPYC).", "r²SCAN+rVV10 single point with band energies (15 atoms, 60 k-points, bands at 7 k-points): 13 s on 4 vCPUs (AMD EPYC).", "r²SCAN+rVV10+SOC single point with band energies (15 atoms, 32 k-points, bands at 12 k-points): 14 s on 16 vCPUs (AMD EPYC).", "Together these used 18 vCPU-minutes."]}}